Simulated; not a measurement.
{"formula": "AgBiSe2", "space_group": "R-3m", "property": "infrared spectrum", "method": {"name": "r²SCAN, from the harmonic vibrations at Γ and the Born charges", "program": "dft", "known_error": "In our tests of r²SCAN on 200 measured infrared and Raman lines of 41 crystals, half of the frequencies were within 1.6% and nine in ten within 7%, soft ones worst, but no intensity was compared with a measurement."}, "notes": ["By symmetry, the optical modes are A1g + Eg, seen in Raman spectra alone; and 2A2u + 2Eu, seen in infrared spectra alone.", "Only a few kinds of bond are examined in naming a mode's motion, so it may also stretch others.", "The lines are at their harmonic, transverse frequencies. Stability away from Γ wasn't calculated. Intensities are areas, averaged over directions and for a mole of the formula as it's written. A relative one has the largest as 100, and is null where symmetry forbids the line. Brackets give the direction of the field that is absorbed. Only the main shares of the kinetic energy are given.", "The remaining notes are on the crystal's structure and ground state.", "A measured crystal that otherwise matches it is reported with a distortion to a lower symmetry, which the calculated one lacks.", "r²SCAN puts Cu's and Ag's filled d levels too high, so such a compound's gap is typically 0.6 to 1.1 eV too narrow, and can close.", "With spin–orbit coupling a gap in r²SCAN is usually too narrow, so it needn't be nearer the real one than the gap without."], "caution": "Some of these results are doubtful; see the notes after them.", "structure": {"cell": {"a": 4.171, "c": 19.801}, "sites": [["Ag", "3a", 0, 0, 0], ["Bi", "3b", 0, 0, 0.5], ["Se", "6c", 0, 0, 0.2538]], "relaxed_in": "r²SCAN", "starting_structure": "a measured one from the Crystallography Open Database"}, "values": {"infrared_active_lines": 4, "strongest_line_cm-1": 62, "its_intensity_km_per_mol": 841, "total_intensity_km_per_mol": 1722, "highest_polar_longitudinal_frequency_cm-1": 160, "lines": [{"frequency_cm-1": 62, "symmetry": "Eu (⊥ c)", "relative_intensity": 100, "raman_active": false, "kinetic_energy": "Bi 56%, Se 30%", "motion": "stretches Bi–Se"}, {"frequency_cm-1": 62, "symmetry": "A2u (∥ c)", "relative_intensity": 19, "raman_active": false, "kinetic_energy": "Ag 71%, Se 26%", "motion": "stretches Ag–Se"}, {"frequency_cm-1": 70, "symmetry": "Eu (⊥ c)", "relative_intensity": 67, "raman_active": false, "kinetic_energy": "Ag 63%, Se 36%", "motion": "stretches Ag–Se"}, {"frequency_cm-1": 123, "symmetry": "Eg", "relative_intensity": null, "raman_active": true, "kinetic_energy": "Se 100%"}, {"frequency_cm-1": 139, "symmetry": "A2u (∥ c)", "relative_intensity": 18, "raman_active": false, "kinetic_energy": "Bi 53%, Se 41%", "motion": "stretches Bi–Se"}, {"frequency_cm-1": 156, "symmetry": "A1g", "relative_intensity": null, "raman_active": true, "kinetic_energy": "Se 100%"}]}, "ground_state": {"method": "r²SCAN", "program": "dft", "energy_above_hull_meV_per_atom": 0, "magnetic_order": "none"}, "notes_on_the_results": {"notes": ["The Born charges, as means over directions and each element's atoms, are 2.13 for Ag, 5.54 for Bi and −3.84 for Se. A line's dipole needn't follow from the mean Born charges, since their principal values run from 3.18 to 6.73 for Bi and from −4.32 to −2.88 for Se.", "Spin–orbit coupling more than halves the gap in r²SCAN, so these values, which leave it out, may be far off.", "The remaining notes are on the crystal's structure and ground state.", "The crystal's relaxation began in space group P-3m1 with 12 atoms in the primitive cell, and ended within 0.03 Å of the higher symmetry of space group R-3m.", "Learned potentials relaxed some other structures of this formula and put them higher, and DFT didn't calculate them, so one may still be lower."]}, "run_times": {"this_property": ["r²SCAN DFPT Γ-point phonons, permittivity and Born charges with their ground state (4 atoms, 256 k-points, 1,372-point k-mesh for the density and further k-points of its own for the field's response): 53 s on 16 vCPUs (AMD EPYC)."]}}